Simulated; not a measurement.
{"formula": "PbMo(BO3)2", "space_group": "R-3", "property": "band gap", "method": {"name": "HSE06, without phonons or spin–orbit coupling", "program": "dft", "known_error": "In our one test on a magnet of a 4d or 5d metal HSE06's gap was about 2 eV wider than the measured one, and in 44 magnetic insulators of 3d metals it missed by 0.7 eV on average."}, "notes": ["The least direct gap is taken within one spin.", "Spin–orbit coupling, which is left out, may narrow this gap.", "In our tests on 186 insulators with lead, it took 0.3 eV off the gap in the median, and up to 1.4.", "HSE06's band edges were sought on its k-mesh, at points where the ground state's bands lie at or near their edges, and where its own levels pointed to a narrower gap. So a place that symmetry doesn't fix is usually taken from those bands, and is only rough.", "An atomic sphere holds only a third to three quarters of a 4d or 5d ion's spin.", "Coordinates of k are in the reciprocal axes of the conventional cell.", "The remaining notes are on the crystal's structure and ground state.", "The gap in r²SCAN+U may be too narrow, but a U on Mo or W can also open a gap in a crystal that is really a metal.", "r²SCAN+U can choose the wrong magnetic order, or give one to a crystal that really has none."], "caution": "Some of these results are doubtful; see the notes after them.", "values": {"band_gap_eV": 1.47, "gap_type": "indirect", "valence_top_at": "near k = (0.69, −0.39, 0.39)", "conduction_bottom_at": "zone-boundary point k = (0, 0, 1.5)", "least_direct_gap_eV": 1.79, "least_direct_gap_at": "near k = (0.69, −0.39, 0.39)", "band_gap_with_spin_orbit_eV": null, "sizes_of_the_largest_moments_within_atomic_spheres_μB": {"Mo": 1.15}}, "structure": {"cell": {"a": 4.961, "c": 16.824}, "sites": [["Pb", "3a", 0, 0, 0], ["Mo", "3b", 0, 0, 0.5], ["B", "6c", 0, 0, 0.2359], ["O", "18f", 0.0338, 0.419, 0.9046]], "relaxed_in": "r²SCAN+U (U = 2.7 eV on Mo)", "starting_structure": "a calculated one from the Alexandria database"}, "ground_state": {"method": "r²SCAN+U", "program": "dft", "energy_above_hull_meV_per_atom": 42, "band_gap_eV": 1.16, "band_gap_with_spin_orbit_eV": 1.15, "magnetic_order": "ferromagnetic", "kind_of_order_is_decided_in_this_method": false}, "notes_on_the_results": {"notes": ["Both edges belong to the majority spin.", "HSE06 can hold up moments and open a false gap in a compound of a 4d or 5d metal that is really a metal, as many ruthenates and molybdates are.", "HSE06 with spin–orbit coupling isn't set up here for magnets. The change that the coupling makes in r²SCAN+U would leave a gap of 1.46 eV, but what it does to this partly filled shell there needn't hold in HSE06.", "The remaining notes are on the crystal's structure and ground state.", "The magnetic order is undecided, since the lowest states are too close to rank with confidence.", "The gap depends on the order: in r²SCAN+U and on the same k-points, another state, with opposed spins and no net moment, has a gap that is 0.20 eV wider."]}, "run_times": {"this_property": ["HSE06 single point with band energies, 2 runs (10 atoms, 81 k-points, bands at 5 k-points, spin-polarised): 36 to 63 s each on 16 vCPUs (Intel Xeon).", "PBEsol+U single point, 2 runs (10 atoms, 25 k-points, spin-polarised): 4 to 5 s each on 4 vCPUs (Intel Xeon).", "PBEsol+U search for the lowest filling of the orbitals (10 atoms, 25 k-points, spin-polarised, light settings): 14 s on 4 vCPUs (Intel Xeon).", "Together these used 28 vCPU-minutes."]}}